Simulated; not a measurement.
{"formula": "Ce2NCl3", "space_group": "Ibam", "property": "dielectric response", "method": {"name": "r²SCAN+U (U = 1 eV on Ce) finite displacements for the vibrations and the Born charges, by forces and Berry phases, and HSE06 perturbation theory for the electronic permittivity, at 0 K, in its magnetic order", "program": "dft", "known_error": "In our tests of this method on magnetic insulators in which HSE06 gave a value, most of them with a U, the electronic permittivity was typically 5% from the measured one (12 crystals, whose mean errors reached 10%), and the static one typically 7% (15, many measured at room temperature, whose mean errors reached 21%)."}, "notes": ["Perturbation theory here doesn't take r²SCAN with spin, so the electronic permittivity is HSE06's, on the same structure.", "The indices and the reflectance, at normal incidence, hold well below the gap and above the vibrations, and the polarisability is by Clausius and Mossotti's relation. A single permittivity is a mean over directions, and the single index and the reflectance follow from the mean electronic permittivity. The principal indices are listed lowest first, and the birefringence is their spread.", "Tensors have x along a and y in the plane of a and b, and a Born tensor is that of the atom at its site's listed position, with a row for each direction of the field. An element's sites are numbered in the structure's order.", "The listed frequencies are harmonic, at Γ and transverse, with each degenerate set given once. Stability away from Γ wasn't calculated.", "The remaining notes are on the crystal's structure and ground state.", "In our tests on UO₂, CeO₂ and CeF₃, the gap in r²SCAN+U was about 1 to 3 eV too narrow (against the measured gaps in Chen and Kaltsoyannis, J. Phys. Chem. C 126, 11426, 2022; Lukens et al., Chemical Science, 2023; and Itoh et al., Journal of Luminescence, 2009).", "r²SCAN+U can choose the wrong magnetic order, or give one to a crystal that really has none."], "caution": "Some of these results are doubtful; see the notes after them.", "structure": {"cell": {"a": 6.892, "b": 13.721, "c": 6.112}, "sites": [["Ce", "8j", 0.1756, 0.0935, 0], ["N", "4a", 0, 0, 0.25], ["Cl", "4b", 0.5, 0, 0.25], ["Cl", "8j", 0.1851, 0.8021, 0]], "relaxed_in": "r²SCAN+U (U = 1 eV on Ce)", "starting_structure": "a measured one from the Crystallography Open Database"}, "values": {"static_permittivity": null, "electronic_permittivity": 3.99, "ionic_permittivity": null, "refractive_index": 2.0, "principal_refractive_indices": [1.962, 1.963, 2.063], "birefringence": 0.101, "reflectance_below_the_gap": 0.111, "electronic_polarisability_Å3_per_formula_unit": 17.2, "static_permittivity_tensor": null, "electronic_permittivity_tensor": [[3.85, 0, 0], [0, 3.85, 0], [0, 0, 4.26]], "born_charges_e": [{"site": "Ce", "mean": 3.87, "tensor": [[3.7, 0.43, 0], [0.42, 3.66, 0], [0, 0, 4.26]]}, {"site": "N", "mean": -3.49, "tensor": [[-2.79, 0, 0], [0, -3.0, 0], [0, 0, -4.7]]}, {"site": "Cl1", "mean": -1.35, "tensor": [[-2.05, 0, 0], [0, -0.79, 0], [0, 0, -1.22]]}, {"site": "Cl2", "mean": -1.44, "tensor": [[-1.27, 0.63, 0], [0.61, -1.76, 0], [0, 0, -1.3]]}], "infrared_active_frequencies_cm-1": [13, 72, 110, 123, 128, 132, 147, 187, 198, 203, 343, 469, 498], "permittivity_that_each_adds": null, "other_optical_frequencies_cm-1": [63, 64, 76, 86, 92, 105, 107, 135, 146, 152, 154, 175, 175, 207, 218, 219, 298, 344, 366, 565], "highest_polar_longitudinal_frequency_cm-1": 555}, "ground_state": {"method": "r²SCAN+U", "program": "dft", "energy_above_hull_meV_per_atom": 0, "magnetic_order": "antiferromagnetic", "kind_of_order_is_decided_in_this_method": false}, "notes_on_the_results": {"notes": ["The static permittivity is too unsure to count as a result. A polar vibration, at 13 cm⁻¹, is too near zero to tell whether the crystal would distort, since for such a vibration a real frequency under 22 cm⁻¹ can't be told from an imaginary one. As calculated, the static permittivity would be 9.98 along a, 10.3 along b and 367 along c, with a mean of 129. The polar vibrations' mean frequency, weighted by what each adds and taken over inverse squares, is only roughly 14 cm⁻¹.", "The lowest optical vibration's kinetic energy is 83% Cl and 17% Ce, and the highest one's 98% N.", "The structure's symmetry forbids piezoelectricity.", "For comparison, the crystal was relaxed again and calculated wholly in PBEsol, with a U of 4 eV on Ce. Its volume there is 2.9% smaller. Its gap on the k-mesh is then 3.08 eV. That gives a mean electronic permittivity of 4.60 and no firm static one, with the lowest vibration at 11i cm⁻¹. That relaxation, and any run in PBEsol with phonons or Berry phases, count in this record's times, but not in its values.", "The remaining notes are on the crystal's structure and ground state.", "The magnetic order is undecided, since the lowest states are too close to rank with confidence.", "The gap depends on the order: in r²SCAN+U and on the same k-points, another state, with a net moment of 1.0 μB per formula unit, has a gap that is 0.13 eV narrower."]}, "run_times": {"this_property": ["r²SCAN+U finite-difference Γ-point phonons with their ground state (12 atoms, 48 k-points, spin-polarised): 11 min on 16 vCPUs (AMD EPYC).", "r²SCAN+U single point with Berry-phase polarisation (12 atoms, 5×5×5 k-mesh, spin-polarised): 3.2 min on 4 vCPUs (AMD EPYC).", "r²SCAN+U single point with Berry-phase polarisation, 12 runs (12 atoms, 5×5×5 k-mesh, spin-polarised): 78 s to 2.7 min each on 16 vCPUs (AMD EPYC), summing to 26 min.", "HSE06 single point (12 atoms, 16 k-points, spin-polarised): 4.2 min on 16 vCPUs (AMD EPYC).", "HSE06 DFPT permittivity and Born charges with their ground state (12 atoms, 16 k-points, spin-polarised): 18 min on 32 vCPUs (AMD EPYC).", "PBEsol+U single point, 5 runs (12 atoms, spin-polarised): from 17 s (16 k-points, light settings) to 2.9 min (128 k-points) on 4 vCPUs (AMD EPYC), summing to 6.9 min.", "PBEsol+U search for the lowest filling of the orbitals, 2 runs (12 atoms, 16 k-points, spin-polarised, light settings): 25 s to 1.8 min each on 4 vCPUs (AMD EPYC).", "PBEsol+U relaxation (12 atoms, 32 k-points, spin-polarised, 6 steps): 3.4 min on 4 vCPUs (AMD EPYC).", "PBEsol+U single point with band energies (12 atoms, 128 k-points, bands at 60 k-points, spin-polarised): 47 s on 16 vCPUs (AMD EPYC).", "PBEsol+U single point with band energies (12 atoms, 128 k-points, bands at 4 k-points, spin-polarised): 1.9 min on 4 vCPUs (AMD EPYC).", "PBEsol+U DFPT Γ-point phonons, permittivity and Born charges with their ground state (12 atoms, 32 k-points, 64-point k-mesh for the field's response in a reduced basis, 432-point k-mesh for the sum of the electric susceptibility, spin-polarised): 9.4 min on 16 vCPUs (AMD EPYC).", "Together these used 25 vCPU-hours."]}}